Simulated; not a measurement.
{"formula": "Ti6NbZn5", "space_group": "Cmmm", "property": "orbital make-up of the electronic states", "method": {"name": "r²SCAN, with Löwdin's projections of the states", "program": "our DFT code", "known_error": "In our tests on 61 crystals, our DFT code and VASP agreed within 0.05 eV on a centre and 1 point on a share nine times in ten, but another choice of orbitals often changes a share by 10 to 60% of itself, and typically moves a centre by 0.1 eV, or by 0.3 for an early metal's d and 0.7 for a metal's p."}, "notes": ["Our DFT code projects the states on free atoms' orbitals, made orthogonal by Löwdin's method, and our own script averages over energy, so counts and shares are approximate.", "A shell's centre is the mean energy of the middle 80% of its filled states, over all its element's atoms, and its marks are the means around their 10% and 90% points. Its count includes its share of the bonds, so a formally empty shell has one too.", "In our tests against measurement (in arXiv:1505.05245 and arXiv:2007.11150), r²SCAN put the d states of Zn and Cd 1.6 to 3.2 eV too high.", "Energies are from the Fermi level, and states are counted down to −17 eV. A shell may have gaps between its marks, so its centre is a mean and needn't be a level. Weight in a distant band can pull a mark far out, and the centre too.", "Densities of states are of both spins, and are converged to about 5%, except beside narrow peaks and in dips. Those at the Fermi level are averaged over about 0.1 eV, so beside a steep edge they take in its tail.", "The rest of the states lies in shells that aren't named, such as most elements' outer s, or in no orbital, as between the atoms. Most metals' empty p shells aren't projected on, so their neighbours' counts and shares take in part of that weight."], "caution": "The crystal's structure or ground state is in some doubt; see the notes after the results.", "values": {"filled_shells": {"Ti 3d": {"electrons_per_atom": 3.1, "centre_eV": -1.28, "lower_mark_eV": -4.0, "upper_mark_eV": -0.2}, "Nb 4d": {"electrons_per_atom": 4.8, "centre_eV": -1.37, "lower_mark_eV": -3.6, "upper_mark_eV": -0.4}, "Zn 3d": {"electrons_per_atom": 9.9, "centre_eV": -7.12, "lower_mark_eV": -7.3, "upper_mark_eV": -6.9}}, "states_at_the_fermi_level_per_eV_per_atom": 0.71, "mean_states_per_eV_per_atom_in_ranges_from_the_fermi_level": {"−1.5 to 0 eV": 1.03, "−0.3 to 0 eV": 0.91, "0 to 0.3 eV": 0.67, "0 to 1.5 eV": 0.88}, "shares_at_the_fermi_level_percent": {"Ti 3d": 75, "Nb 4d": 6, "Zn 3d": 1, "the rest": 18}, "states_at_the_fermi_level_per_eV_per_atom_of_its_element": {"Ti 3d": 1.06, "Nb 4d": 0.48, "Zn 3d": 0.019}}, "structure": {"cell": {"a": 4.478, "b": 13.419, "c": 6.272}, "sites": [["Ti", "4k", 0, 0, 0.2522], ["Ti", "8n", 0, 0.3329, 0.2478], ["Nb", "2b", 0.5, 0, 0], ["Zn", "2c", 0.5, 0, 0.5], ["Zn", "4i", 0, 0.1616, 0], ["Zn", "4j", 0, 0.1675, 0.5]], "relaxed_in": "r²SCAN", "starting_structure": "a calculated one from the Alexandria database"}, "ground_state": {"method": "r²SCAN", "program": "our DFT code", "energy_above_hull_meV_per_atom": 34, "magnetic_order": "antiferromagnetic", "kind_of_order_is_decided_in_this_method": false}, "notes_on_the_results": {"notes": ["Within 1.5 eV of the Fermi level the density of states, per eV and atom and averaged over about 0.1 eV, is highest (1.52) at the upper end of that range. Within 1.5 eV of the Fermi level it is lowest (0.47) at +0.40 eV.", "The remaining notes are on the crystal's structure and ground state.", "The magnetic order is undecided, since the lowest states are too close to rank with confidence. DFT often gives a metal weak moments that the real one lacks, so this one's may not be real."]}, "run_times": {"this_property": ["Our DFT code, r²SCAN single point with density of states (24 atoms, 243 k-points, 1,536-point k-mesh for the density of states, spin-polarised): 2.8 min on 16 vCPUs (AMD EPYC)."]}}